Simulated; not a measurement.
{"formula": "Zr3O", "space_group": "P6_322", "property": "surface energy and work function", "of": {"face": "(1 1 -2 1)", "terminations": ["half a plane of O, with 3 Zr at 1.03 Å beneath it as cut", "half a plane of O, with 3 Zr at 1.03 Å beneath it as cut"]}, "method": {"name": "r²SCAN on a slab", "program": "dft", "known_error": "In our r²SCAN tests, work functions were 0.2 eV too low on average and up to 0.7 (37 faces of 16 crystals), and five elements' mean surface energies within 21% of measurement; compounds' are untested."}, "notes": ["The surface stress is rough: in our test on one face of a metal, it went from 0.8 to 1.9 N/m with the mesh and the thickness.", "The cut leaves half of one plane on each side, and a face that ends in a whole plane can have very different values.", "The cut breaks 36.3 Zr–Zr (3.17 to 3.33 Å) and 8.6 Zr–O (2.27 Å) bonds per nm², for the two new faces together.", "The slab's two sides end in the same planes, but their atoms may lie differently, so its energy and stress are their means, and any pair of numbers has one for each.", "The slab is bare and stoichiometric. A learned potential (PET-OMat) chose its cut and starting positions, from which r²SCAN relaxed it, with its middle held. A reconstruction may have been missed, and no other thickness was tried.", "The remaining notes are on the crystal's structure and ground state.", "A real form can lie above another if it is made at high pressure or temperature. DFT can also misrank two forms, as r²SCAN puts rutile above anatase, and hcp Co above bcc."], "values": {"mean_surface_energy_J_per_m2": 1.77, "work_function_eV": [3.66, 3.68], "mean_tensile_surface_stress_averaged_over_directions_N_per_m": 1.9, "outer_atoms_move_out_from_slab_middle_A": [{"O": -0.29}, {"O": -0.28}]}, "structure": {"cell": {"a": 5.65, "c": 5.197}, "sites": [["Zr", "6g", 0.3399, 0, 0], ["O", "2c", "1/3", "2/3", 0.25]], "relaxed_in": "r²SCAN", "starting_structure": "a calculated one from the Materials Project", "slab": {"atoms": 80, "thickness_A": 12.4, "surface_cell": {"a": 7.68, "b": 15.35, "gamma": 100.8}}}, "ground_state": {"method": "r²SCAN", "program": "dft", "energy_above_hull_meV_per_atom": 7, "magnetic_order": "none"}, "notes_on_the_results": {"notes": ["Another cut of this face gives 1.78 J/m², as the mean of its two sides.", "The remaining notes are on the crystal's structure and ground state.", "The crystal lies 7 meV per atom above another structure of this formula, a measured one (COD 1535864) in space group R-3c."]}, "run_times": {"this_property": ["The learned potential PET-OMat, first guess at the structure, which DFT may not use (8 atoms): 11 s on 4 vCPUs (Intel Xeon).", "The learned potential PET-OMat, screening and relaxations of candidate slabs, 3 runs (at most 112 atoms): from 32 s (1 face) to 4.1 min (13 faces) on 16 vCPUs, summing to 5.6 min.", "r²SCAN relaxation in a fixed cell, 6 runs (cell with vacuum): from 26 s (24 atoms, 49 k-points, 5 steps) to 4.8 min (80 atoms, 15 k-points, 7 steps) on 16 vCPUs (AMD EPYC), summing to 10 min.", "r²SCAN single point, 8 runs: from 36 s (24 atoms, 110 k-points, cell with vacuum) to 5.2 min (80 atoms, 32 k-points, cell with vacuum) on 16 vCPUs, summing to 14 min.", "r²SCAN single point, 3 runs (8 atoms): from 23 s (1,300 k-points) to 94 s (1,728 k-points) on 4 vCPUs (AMD EPYC), summing to 3.3 min.", "Together these used 8.3 vCPU-hours.", "These runs were for 6 cuts of its faces together."]}}